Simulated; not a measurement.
{"formula": "Cu2MgSe2", "space_group": "R-3m", "property": "effective masses", "method": {"name": "r²SCAN without spin–orbit coupling or phonons, as the bare bands' conductivity masses, averaged over each edge's carriers at 300 K", "program": "The DFT code and BoltzTraP2 26.3.1"}, "notes": ["A carrier's mass is the harmonic mean over directions.", "The distance to the next band is the least at one k-point, among the states within 0.1 eV of the edge.", "Coordinates of k are in the reciprocal axes of the conventional cell.", "The remaining notes are on the crystal's structure and ground state.", "r²SCAN puts Cu's and Ag's filled d levels too high, so such a compound's gap is typically 0.6 to 1.1 eV too narrow, and can close."], "caution": "Some of these results are doubtful; see the notes after them.", "values": {"electron_mass_mₑ": 0.11, "electron_masses_by_direction_mₑ": {"in the ab plane": 0.1, "along c": 0.12}, "electron_density_of_states_mass_mₑ": 0.1, "effective_density_of_conduction_states_at_300_K_per_cm3": 8.1e+17, "conduction_bottom_at": "Γ", "distance_to_the_next_conduction_band_eV": 1.93, "hole_mass_mₑ": 0.77, "hole_masses_by_direction_mₑ": {"in the ab plane": 1.0, "along c": 0.52}, "hole_density_of_states_mass_mₑ": 4.2, "effective_density_of_valence_states_at_300_K_per_cm3": 2.2e+20, "valence_top_at": "near k = (0.08, 0.08, 0)", "distance_to_the_next_valence_band_eV": 0.0}, "structure": {"cell": {"a": 3.939, "c": 20.081}, "sites": [["Cu", "6c", 0, 0, 0.135], ["Mg", "3a", 0, 0, 0], ["Se", "6c", 0, 0, 0.2557]], "relaxed_in": "r²SCAN", "starting_structure": "a calculated one from the Alexandria database"}, "ground_state": {"method": "r²SCAN", "program": "dft", "energy_above_hull_meV_per_atom": 71, "magnetic_order": "none"}, "notes_on_the_results": {"notes": ["The valence band comes within 0.02 eV of its top at Γ too.", "The gap of these bands, 0.76 eV, is well under HSE06's with spin–orbit coupling, 1.30, so a light band's mass is probably too light."], "on_the_method": {"known_error": "These bands' gap is far from HSE06's, which our tests don't cover, and a light band's mass can then be off by a factor of two or more."}}, "run_times": {"this_property": ["r²SCAN single point with band energies, 7 runs (5 atoms, 256 k-points): from 6 s (bands at 1 k-point) to 15 s (bands at 320 k-points) on 4 vCPUs (AMD EPYC), summing to 76 s.", "BoltzTraP2, band interpolation and Boltzmann transport (5 atoms, 5 bands, 798 irreducible k-points): 61 s on 4 vCPUs (Intel Xeon).", "Together these used 9.1 vCPU-minutes."]}}